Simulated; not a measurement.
{"formula": "Cs6OBr3", "space_group": "R-3c", "property": "Bader charges", "method": {"name": "r²SCAN+rVV10, with Bader's analysis of the density", "program": "our DFT code", "known_error": "In our tests on over 100 crystals, our DFT code's and VASP's mean charges of an element differed by 0.01 e in the median, and by about 0.3 e at most, in perchlorates, where our DFT code's match a calculation with all the electrons."}, "notes": ["A Bader charge is not an oxidation state: in a salt it's usually smaller, and in an alloy it also counts how the atoms share the space.", "Our own script averages the atoms' charges, and gives any maximum of the density on a bond between two like atoms of a non-metal or metalloid to those atoms.", "Electrons between the atoms, as in an electride, count as an atom's unless the density has a maximum there.", "The remaining notes are on the crystal's structure and ground state.", "Without a U, r²SCAN+rVV10 can turn an insulating oxide or halide with moments into a metal."], "caution": "The crystal's structure or ground state is in some doubt; see the notes after the results.", "values": {"mean_charges_e": {"Cs": 0.73, "O": -1.46, "Br": -0.86}, "mean_basin_volumes_Å3": {"Cs": 43.2, "O": 19.0, "Br": 47.6}, "electrons_outside_the_atoms_per_formula_unit": 0.37}, "structure": {"cell": {"a": 13.608, "c": 16.842}, "sites": [["Cs", "36f", 0.0292, 0.183, 0.4001], ["O", "6b", 0, 0, 0], ["Br", "18e", 0.3806, 0, 0.25]], "relaxed_in": "r²SCAN+rVV10", "starting_structure": "a calculated one from the Alexandria database"}, "ground_state": {"method": "r²SCAN+rVV10", "program": "our DFT code", "energy_above_hull_meV_per_atom": 15, "magnetic_order": "ferromagnetic", "kind_of_order_is_decided_in_this_method": false}, "notes_on_the_results": {"notes": ["The density has maxima away from the nuclei, whose 0.37 electrons per formula unit belong to no atom.", "The basins leave out 6% of the cell, where the density is under 0.001 electrons per bohr³ or belongs to no atom.", "The remaining notes are on the crystal's structure and ground state.", "The magnetic order is undecided, since a rougher run with opposed spins, which are slight within the atomic spheres, ended near or below parallel spins and wasn't followed up. DFT often gives a metal weak moments that the real one lacks, so this one's may not be real."]}, "run_times": {"this_property": ["Our DFT code, r²SCAN+rVV10 single point with Bader charges (20 atoms, 108 k-points, spin-polarised): 64 s on 16 vCPUs (AMD EPYC)."]}}